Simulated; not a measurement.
{"formula": "NaBrO3", "space_group": "P2_13", "property": "sound speeds, the Debye temperature, and rough estimates of the thermal conductivity", "method": {"name": "Christoffel's equation for sound, starting from the crystal as relaxed in revPBE", "program": "dft", "run_in": "revPBE", "by_quantity": ["Debye temperature, longitudinal speed of sound, transverse speed of sound: revPBE, from the elastic constants"], "in_general": "The elastic constants, from strained cells in the ground state's own method, give the speeds and the Debye temperature. Cahill's model gives the conductivity of a glass, and Slack's formula a rough one for the crystal, with no scattering calculated and the anharmonicity guessed from Poisson's ratio. In our test on 51 measured crystals, with r²SCAN's elastic constants, Slack's was typically off by a factor of 2.6, either way. The ground state's own program gives the stresses. Our own scripts fit the elastic constants to them, and apply the published formulas."}, "values": {"longitudinal_sound_speed_of_a_polycrystal_in_km/s": 3.32, "shear_sound_speed_of_a_polycrystal_in_km/s": 1.96, "Debye_mean_of_the_sound_speeds_in_km/s": 2.17, "highest_sound_speed_in_any_direction_in_km/s": 3.34, "lowest_sound_speed_in_any_direction_in_km/s": 1.91, "acoustic_impedance_of_a_polycrystal_in_MRayl": 9.6, "Debye_temperature_from_the_elastic_constants_in_K": 249, "least_lattice_thermal_conductivity_at_300_K_by_Cahill's_model_in_W/(m_K)": 0.57, "lattice_thermal_conductivity_at_300_K_by_Slack's_formula_in_W/(m_K)": 0.9}, "structure": {"cell": {"a": 7.031}, "sites": [["Na", "4a", 0.0755, 0.0755, 0.0755], ["Br", "4a", 0.4114, 0.4114, 0.4114], ["O", "12b", 0.0058, 0.2059, 0.4014]], "relaxed_in": "revPBE", "starting_structure": "a measured one from the Crystallography Open Database"}, "notes_on_the_results": {"notes": ["Sound, from the elastic constants by the DFT code's revPBE: in a polycrystal 3.32 km/s lengthwise and 1.96 in shear, from a bulk modulus of 17.1 GPa, a shear modulus of 11.0 GPa and a density of 2.88 g/cm³. Its acoustic impedance is 9.6 MRayl.", "The three waves' speeds in km/s are 3.29, 1.99 and 1.99 along a. Over all directions they range from 1.91 to 3.34.", "Debye temperature: 249 K, from a mean speed of 2.17 km/s, which is over the single crystal's directions and weights the slowest waves most.", "Cahill's model gives 0.57 W/(m K) at 300 K for the conductivity that its lattice would have as a glass, which is roughly the least that it could have.", "Slack's formula gives 0.87 W/(m K) at 300 K, for 20 atoms in the primitive cell and a Grüneisen parameter of 1.42, which is only guessed from Poisson's ratio, 0.23. No scattering of phonons was calculated."]}, "run_times": {"this_calculation": ["revPBE relaxation in a fixed cell for the elastic constants, 2 runs (20 atoms, 54 k-points): 25 s (7 steps) and 61 s (8 steps) on 16 vCPUs (AMD EPYC).", "revPBE relaxation in a fixed cell for the elastic constants (20 atoms, 54 k-points, 4 steps): 15 s on 4 vCPUs (AMD EPYC).", "Together these used 24 vCPU-minutes."]}}